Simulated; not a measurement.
{"reaction": "Te(OMe)2 → TeH(OMe) + HCHO", "what": "β-Hydride elimination from OMe in dimethoxotellurium, in the gas", "ligands": {"OMe": "methoxo"}, "about": "Each species is calculated as one uncharged molecule in vacuum, in its lowest form found, whatever its form in a real solid, liquid or vapour. Molecules are chosen to fill series, and some have never been made.", "series": ["β-Hydride elimination from OMe in M(OMe)2, in the gas", "β-Hydride elimination from X in TeX2, in the gas"], "method": {"program": "The DFT code, in Gaussian basis sets, with all electrons and scalar relativity (X2C).", "structures": "Shapes, conformers and spins were searched with the learned potential OrbMol-v2. The lowest few of each spin were then relaxed in PBE0-D3(BJ), which also gave the harmonic vibrations. That used x2c-TZVPPall on C and H, and the energies' basis on other atoms.", "energies": "Single points on those structures, each with a search for lower electronic states, in x2c-TZVPPall (quadruple zeta from K on) with added diffuse functions, and with no counterpoise correction. Open shells are unrestricted, and so is a singlet where that lowers it. Each species has the spin that is lowest in ωB97M-V, which is the main method. ωB97M(2) is a double hybrid.", "CCSD(T)": "On restricted Hartree–Fock orbitals, in x2c-TZVPPall, plus MP2's change on going to x2c-QZVPPall with added diffuse functions. Hf to Hg instead have cc-pwCVTZ-PP and cc-pwCVQZ-PP, with core potentials. The valence is correlated, with any shells just under it, and the rest is frozen. It isn't extrapolated to a complete basis.", "thermal_terms": "An ideal gas at 1 bar, of rigid rotors with PBE0-D3(BJ)'s unscaled harmonic vibrations. The entropy of modes under about 100 cm⁻¹ is damped by Grimme's formula. Only one conformer counts, so entropies and free energies of floppy molecules are rough. All the methods share these terms, and the spin–orbit shift.", "charges_and_bond_orders": "Intrinsic charges and spin populations come from the DFT code's own form of intrinsic atomic orbitals, and bond orders are Wiberg–Mayer indices in similar orbitals.", "spin_orbit_coupling": "Its shift is that of self-consistent two-component PBE0, in a triple-zeta basis with spin–orbit core potentials on heavy atoms. A light degenerate radical has its first-order lowering instead, and a free F, Cl or Br atom has its hydride's shift plus that lowering (an atom's from the DFT code's built-in PBE atom)."}, "check_against_measurements": "This kind of step is unchecked, as the check had no such case. On 16 measured enthalpies of reductive elimination (of H2, CH4, SiH4 or a halogen, mostly from groups 13 and 14), ωB97M-V is off by a mean of 11 kJ/mol (3.7%), and passes the marks that were set beforehand.", "check_of_the_search": "Of 139 random reactions that were searched again, with 2.5 times the effort and other random starts, 0 of 263 species and 2 of 32 saddles came out over 4 kJ/mol lower. The largest fall in a barrier was 41 kJ/mol (13%). The reaction enthalpies moved by a mean of 0.1 kJ/mol (0.04%). That leaves out 1 whose repeat hadn't ended.", "products_less_reactants": {"enthalpy_at_298_K_kJ_per_mol": {"ωB97M-V": 68.5, "PBE0-D3(BJ)": 75.2, "r²SCAN-D4": 77.3, "ωB97M(2)": 71.0, "CCSD(T)": 64.7}, "agreement": "The 5 values agree on its sign. They span 13 kJ/mol, or 18% of ωB97M-V's.", "its_parts_kJ_per_mol": {"ωB97M-V electronic energy": 87.7, "spin–orbit shift": 0.8, "PBE0-D3(BJ) zero-point energy": -22.8, "heating to 298 K": 2.7}, "PBE0-D3(BJ)_entropy_at_298_K_J_per_mol_K": 161, "ωB97M-V_Gibbs_energy_at_1_bar_kJ_per_mol": {"298 K": 20, "500 K": -14, "700 K": -48}, "D3(BJ)_dispersion's_part_of_PBE0's_value_kJ_per_mol": 6.8}, "barrier": {"path": "One step, in the reactant's spin, in which a hydrogen moves from the ligand's β carbon to the centre, through a four-membered ring. No other mechanism was searched, and one may be faster.", "search": "It's the lowest found in 24 tries with the learned potential OrbMol-v2, refined in PBE0-D3(BJ). It was followed downhill to both sides in PBE0-D3(BJ) too.", "check_against_measurements": "This reaction counts as unchecked, as the check had too few cases like it. A check on 9 measured activation energies (of β-hydride elimination from alkyls of B, Al and Ga, and of the decay of SiH4, Si2H6 and GeH4) missed its marks, as only 5 gave a saddle in PBE0. With ωB97M-V added for such saddles, 9 of the same cases give one, and ωB97M-V is off by a mean of 10 kJ/mol (6.3%), and most on Si2H6, whose saddle lies under its products. Its changes between like molecules are 83% off, and too few are clear for a verdict.", "from_the_separate_reactants_to_the_saddle_without_tunnelling": {"enthalpy_at_298_K_kJ_per_mol": {"ωB97M-V": 194.2, "PBE0-D3(BJ)": 170.2, "r²SCAN-D4": 157.8, "ωB97M(2)": 191.0, "CCSD(T)": 185.5}, "agreement": "The 5 values agree on its sign. They span 36 kJ/mol, or 19% of ωB97M-V's.", "its_parts_kJ_per_mol": {"ωB97M-V electronic energy": 216.3, "spin–orbit shift": -4.6, "PBE0-D3(BJ) zero-point energy": -16.0, "heating to 298 K": -1.5}, "PBE0-D3(BJ)_entropy_at_298_K_J_per_mol_K": -9, "ωB97M-V_Gibbs_energy_at_1_bar_kJ_per_mol": {"298 K": 197, "500 K": 198, "700 K": 198}, "D3(BJ)_dispersion's_part_of_PBE0's_value_kJ_per_mol": 1.3}, "saddle_in_PBE0-D3(BJ)": {"imaginary_wavenumber_cm⁻¹": 358, "breaking": [{"bond": "C–H", "length_Å": 1.322, "order": 0.53}, {"bond": "Te–O", "length_Å": 2.337, "order": 0.42}], "forming": [{"bond": "Te–H", "length_Å": 1.937, "order": 0.38}], "moving_hydrogen's_intrinsic_charge_e": 0.05, "centre's_intrinsic_charge_e": 0.74, "atoms_Å": "Te 0.000 0.000 0.000; C -2.083 -1.018 1.176; O -1.044 -1.786 1.088; H -1.831 0.151 0.612; H -2.337 -0.612 2.167; H -2.951 -1.258 0.542; C 1.324 1.308 -2.313; O 1.234 1.235 -0.908; H 0.654 0.597 -2.807; H 2.353 1.099 -2.619; H 1.068 2.320 -2.638"}}, "rates": {"method": "Transition-state theory for this one path, with no tunnelling or recrossing. It's capped where the step or its reverse would outrun the collisions of hard spheres 5 Å across. It's the forward rate alone, in the high-pressure limit, so a small molecule at a reactor's pressure can be far slower, and a surface far faster. The rates aren't checked against measurements, and an error of 10 kJ/mol changes one 8-fold at 300 °C. The methods share their entropies, whose error can be tenfold too, and isn't in the spread.", "200 °C": {"log10_of_the_rate_per_s": {"ωB97M-V": -8.8, "PBE0-D3(BJ)": -6.2, "r²SCAN-D4": -4.8, "ωB97M(2)": -8.5, "CCSD(T)": -7.9}, "spread_across_methods_in_powers_of_ten": 4.0, "in_ωB97M-V": {"set_by": "the saddle", "ΔH_kJ_per_mol": 194, "log10_of_the_prefactor_of_exp(−ΔH/RT)_per_s": 12.6}}, "300 °C": {"log10_of_the_rate_per_s": {"ωB97M-V": -5.0, "PBE0-D3(BJ)": -2.8, "r²SCAN-D4": -1.6, "ωB97M(2)": -4.7, "CCSD(T)": -4.2}, "spread_across_methods_in_powers_of_ten": 3.3, "in_ωB97M-V": {"set_by": "the saddle", "ΔH_kJ_per_mol": 194, "log10_of_the_prefactor_of_exp(−ΔH/RT)_per_s": 12.7}}, "400 °C": {"log10_of_the_rate_per_s": {"ωB97M-V": -2.2, "PBE0-D3(BJ)": -0.4, "r²SCAN-D4": 0.6, "ωB97M(2)": -2.0, "CCSD(T)": -1.6}, "spread_across_methods_in_powers_of_ten": 2.8, "in_ωB97M-V": {"set_by": "the saddle", "ΔH_kJ_per_mol": 193, "log10_of_the_prefactor_of_exp(−ΔH/RT)_per_s": 12.8}}}, "species": [{"species": "Te(OMe)2", "name": "dimethoxotellurium", "formula": "C2H6O2Te", "spin": "singlet", "starts_relaxed": {"by the learned potential": 32, "by DFT, until clearly higher": 1}, "in_PBE0-D3(BJ)": {"bonds_to_the_centre": [{"ligand": "OMe", "count": 2, "distances_Å": {"Te–O": 1.944}, "bond_order": 0.82, "relaxed_force_constant_N_per_m": 327, "ligand's_intrinsic_charge_e": -0.42}], "angles_degrees": {"O–Te–O": [97]}, "centre's_charge_e": {"intrinsic": 0.84, "Bader": 1.12}, "dipole_moment_D": 0.07, "highest_filled_level_eV": -6.07, "orbital_gap_eV": 4.54, "zero_point_energy_kJ_per_mol": 218.9, "entropy_at_298_K_J_per_mol_K": 367, "strongest_harmonic_infrared_bands_[cm⁻¹,km/mol]": [[571, 82], [1065, 208], [1080, 86], [3022, 120], [3095, 50]], "atoms_Å": "Te 0.000 0.000 0.000; C -2.836 -0.543 0.036; O -1.583 -1.063 -0.377; H -3.078 0.382 -0.494; H -2.859 -0.350 1.113; H -3.587 -1.297 -0.207; C 0.017 0.970 -2.720; O -0.262 1.343 -1.381; H -0.657 0.180 -3.063; H 1.050 0.630 -2.838; H -0.139 1.858 -3.334"}}, {"species": "TeH(OMe)", "name": "hydrido(methoxo)tellurium", "formula": "CH4OTe", "spin": "singlet", "starts_relaxed": {"by the learned potential": 32, "by DFT, until clearly higher": 3}, "in_PBE0-D3(BJ)": {"bonds_to_the_centre": [{"ligand": "H", "count": 1, "distances_Å": {"Te–H": 1.669}, "bond_order": 0.96, "relaxed_force_constant_N_per_m": 258, "ligand's_intrinsic_charge_e": -0.04}, {"ligand": "OMe", "count": 1, "distances_Å": {"Te–O": 1.957}, "bond_order": 0.82, "relaxed_force_constant_N_per_m": 317, "ligand's_intrinsic_charge_e": -0.41}], "angles_degrees": {"H–Te–O": [95]}, "centre's_charge_e": {"intrinsic": 0.45, "Bader": 0.79}, "dipole_moment_D": 1.19, "highest_filled_level_eV": -6.37, "orbital_gap_eV": 4.61, "zero_point_energy_kJ_per_mol": 126.1, "entropy_at_298_K_J_per_mol_K": 310, "strongest_harmonic_infrared_bands_[cm⁻¹,km/mol]": [[571, 41], [1083, 123], [2099, 65], [3010, 58], [3077, 33]], "atoms_Å": "Te 0.000 0.000 0.000; H -0.579 1.565 -0.036; C 1.414 0.520 -2.459; O 0.276 -0.131 -1.933; H 1.335 1.609 -2.368; H 1.460 0.260 -3.519; H 2.338 0.195 -1.972"}}, {"species": "HCHO", "name": "formaldehyde", "formula": "CH2O", "smiles": "C=O", "spin": "singlet"}], "run_times": ["search over shapes, conformers and spins, with the learned potential OrbMol-v2, 3 runs (4 to 11 atoms): 12 to 44 s each on 4 vCPUs (AMD EPYC, Intel Xeon).", "PBE0-D3(BJ) relaxations and vibrations, in the DFT code, 3 runs (4 to 11 atoms): 8 to 140 s each on 4 vCPUs (AMD EPYC).", "single points in four functionals, with PBE0's charges and bond orders, in the DFT code, 4 runs (4 to 11 atoms): 11 to 187 s each on 4 vCPUs (AMD EPYC).", "PBE0 single points without and with spin–orbit coupling, in the DFT code, 4 runs (4 to 11 atoms): 3 to 20 s each on 4 vCPUs (AMD EPYC).", "CCSD(T) in a triple-zeta basis, and MP2 in a quadruple-zeta one, in the DFT code, 2 runs (11 atoms): 50 to 69 s each on 16 vCPUs (AMD EPYC).", "CCSD(T) in a triple-zeta basis, and MP2 in a quadruple-zeta one, in the DFT code (7 atoms): 24 s on 8 vCPUs (AMD EPYC).", "CCSD(T) in a triple-zeta basis, and MP2 in a quadruple-zeta one, in the DFT code (4 atoms): 4 s on 4 vCPUs (AMD EPYC).", "search for the saddle point, with the learned potential OrbMol-v2 (11 atoms): 254 s on 4 vCPUs (AMD EPYC).", "PBE0-D3(BJ) saddle search and vibrations, in the DFT code (11 atoms): 522 s on 4 vCPUs (AMD EPYC)."]}